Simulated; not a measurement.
{"formula": "Ca3Rh3Zn", "space_group": "Cmcm", "property": "plasma frequency and Fermi velocity", "method": {"name": "r²SCAN", "program": "The DFT code and BoltzTraP2 26.3.1", "known_error": "In our tests on 28 metals, its plasma frequencies missed the measured ones by 13% in the median and were mostly too high, most of all in the magnets Fe and FeSn, at 1.7 and 2.6 times the measured."}, "notes": ["BoltzTraP2 interpolated the bands from 949 irreducible k-points. The sums over the Fermi surface are at 300 K, without spin–orbit coupling. The plasma frequency is Drude's, unscreened. All electrons are taken to have one mean free path λ, which isn't calculated. Correlations that make electrons heavier are left out."], "structure": {"cell": {"a": 4.197, "b": 10.405, "c": 13.405}, "sites": [["Ca", "4c", 0, 0.0039, 0.25], ["Ca", "8f", 0, 0.2867, 0.1061], ["Rh", "4c", 0, 0.7032, 0.25], ["Rh", "8f", 0, 0.4267, 0.5885], ["Zn", "4a", 0, 0, 0]], "relaxed_in": "r²SCAN", "starting_structure": "a calculated one from the Alexandria database"}, "values": {"plasma_frequency_eV": 2.67, "rms_fermi_velocity_1e5_m_per_s": 4.16, "resistivity_times_mean_free_path_1e-16_ohm_m2": 31.2, "lowest_plasma_frequency_eV": 1.82, "highest_plasma_frequency_eV": 3.13, "resistivity_times_mean_free_path_along_best_axis_1e-16_ohm_m2": 22.0, "resistivity_times_mean_free_path_along_worst_axis_1e-16_ohm_m2": 52.5}, "ground_state": {"method": "r²SCAN", "program": "dft", "energy_above_hull_meV_per_atom": 1, "magnetic_order": "none"}, "notes_on_the_results": {"notes": ["The plasma frequency is 3.13 eV along a, 2.88 along b and 1.82 along c, with a root mean square of 2.67. On their own k-mesh, these sums have 0.33 states per eV and atom at the Fermi level.", "The resistivity times λ is 22.0 × 10⁻¹⁶ Ω m² along a, 31.7 along b and 52.5 along c, with a harmonic mean of 31.2."]}, "run_times": {"this_property": ["r²SCAN single point with band energies, 7 runs (14 atoms, 160 k-points): from 14 s (bands at 60 k-points) to 51 s (bands at 320 k-points) on 16 vCPUs (AMD EPYC), summing to 4.0 min.", "BoltzTraP2, band interpolation and Boltzmann transport, 4 runs (14 atoms): from 3 s (7 bands, 60 irreducible k-points) to 7 s (8 bands, 949 irreducible k-points) on 4 vCPUs (AMD EPYC), summing to 16 s.", "Together these used 64 vCPU-minutes."]}}